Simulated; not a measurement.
{"formula": "SbI2F6", "space_group": "P-1", "property": "refractive index and optical absorption", "method": {"name": "r²SCAN+rVV10 by independent particles, moved to HSE06's gap, without excitons, local fields, phonons or spin–orbit coupling", "program": "our DFT code", "known_error": "In our tests on three crystals of molecules or rare-gas atoms the refractive index was 6 to 9% too high, partly because their relaxed cells are denser than the measured ones."}, "notes": ["If p, d or f levels of Sb and I form a band edge, spin–orbit coupling mixes them, which can brighten a weak or forbidden transition, though not one that parity forbids, and can shrink the spread between polarisations.", "The onsets rest on HSE06's gap, which is too narrow in such crystals, and leave out excitons, which lower a real edge and so take back much of that error, or reverse it. In our two tests, that gap lay 0.3 and 0.4 eV above the measured edge of absorption.", "Coordinates of k are in the reciprocal axes of the conventional cell."], "caution": "Some of these results are doubtful; see the notes after them.", "structure": {"cell": {"a": 5.728, "b": 7.855, "c": 8.159, "alpha": 76.94, "beta": 78.95, "gamma": 80.41}, "sites": [["Sb", "2i", 0.0614, 0.2004, 0.1789], ["I", "2i", 0.3829, 0.6115, 0.2683], ["I", "2i", 0.3813, 0.2532, 0.5616], ["F", "2i", 0.0599, 0.6699, 0.0186], ["F", "2i", 0.0798, 0.6223, 0.6945], ["F", "2i", 0.189, 0.0758, 0.3797], ["F", "2i", 0.2168, 0.9129, 0.7455], ["F", "2i", 0.2207, 0.02, 0.0654], ["F", "2i", 0.3384, 0.3192, 0.1162]], "relaxed_in": "r²SCAN+rVV10", "starting_structure": "a calculated one from the Materials Project"}, "values": {"refractive_index_at_long_wavelengths": 2.02, "electronic_permittivity": 4.08, "refractive_index_at_589_nm": 2.4, "refractive_index_at_589_nm_by_polarisation": {"at 44° from a": 1.6, "at 43° from b": 2.38, "at 41° from c": 3.0}, "birefringence_at_long_wavelengths": 0.691, "birefringence_at_589_nm": 1.401, "abbe_number": null, "onset_of_direct_absorption_at_1_per_μm_eV": 1.3, "onset_above_band_gap_eV": 0.12, "onset_of_direct_absorption_at_10_per_μm_eV": 2.38, "direct_absorption_at_589_nm_per_μm": 0.23, "efficiency_of_an_ideal_solar_cell_0.5_μm_thick_by_direct_absorption_percent": 16.2}, "ground_state": {"method": "r²SCAN+rVV10", "program": "our DFT code", "energy_above_hull_meV_per_atom": 0, "magnetic_order": "none"}, "notes_on_the_results": {"notes": ["Every transition is moved up by 0.60 eV, which makes the least direct gap 1.22 eV, as in HSE06. The band gap in HSE06 is 1.17 eV, and without phonons nothing is absorbed between the two.", "The transition across r²SCAN+rVV10's least direct gap, at the zone-boundary point k = (0.5, 0, 0.5), is weak: its Kane energy 2|p|²/m is 0.02 eV, as a mean over polarisations. The first transition at that point whose mean Kane energy is 1 eV or more lies 1.87 eV higher.", "Some polarisation reaches 1 per μm at 1.22 eV, but from 1.92 to 2.33 eV none does, and only at 3.47 eV do they all. The first polarisation lies along b and the last at 38° from a, 48° apart. In between, the strongest absorption falls back to 0.40 per μm, at 2.31 eV.", "Up to 8 eV, the mean ε₂, smoothed by 0.1 eV, has peaks of 6.1 at 2.5 eV, 10 at 3.2 eV, 3.1 at 5.5 eV and 6.7 at 6.1 eV.", "Light of 589 nm lies above the direct gap, so the index there is the real part of a complex one, which we haven't tested and which can change fast with the wavelength. The mean index doesn't rise from 656 nm to 486, where it is 2.20 and 1.10, so it has no Abbe number.", "Sunlight (AM1.5G) offers 41.3 mA/cm² above the band gap of 1.17 eV, of which a film 500 nm thick on a mirror, with no reflection at its front, absorbs 20.4. With only the radiative loss of a perfect absorber with that gap, a film's efficiency would be 16.2%.", "A weaker band lies below the main absorption, and the onset at 1 per μm may be either's.", "The remaining notes are on the crystal's structure and ground state.", "An estimate puts this formula's other structure higher. It rests on a stored DFT result in VASP's r²SCAN+rVV10, shifted by a fit to the scale of our DFT code's r²SCAN+rVV10. Only the shift depends on a structure that a learned potential relaxed.", "In our tests on crystals of molecules, so narrow a gap in r²SCAN+rVV10 was typically 25 to 40% narrower than HSE06's, which may itself be too narrow."]}, "run_times": {"this_property": ["Our DFT code, HSE06 single point with band energies (18 atoms, 45 k-points, bands at 7 k-points): 63 s on 32 vCPUs (Intel Xeon).", "Our DFT code, r²SCAN+rVV10 single point with independent-particle optics (18 atoms, 100 k-points, 50-point k-mesh for the optics, 159 bands, k·p interpolation between the k-points): 32 s on 16 vCPUs (AMD EPYC).", "Our DFT code, r²SCAN+rVV10 single point with independent-particle optics (18 atoms, 100 k-points, 1 k-point for the optics, 26 empty bands): 28 s on 16 vCPUs (AMD EPYC).", "Together these used 50 vCPU-minutes."]}}